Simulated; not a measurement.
{"property": "binding of a point defect to a dislocation", "host": "SiC", "host_structure": "zinc-blende", "dislocation": "perfect screw dislocation", "burgers_vector": "1/2⟨110⟩, 3.08 Å long", "line": "⟨110⟩", "form": "glide set, reconstructed with a double period, which in r²SCAN lies 0.05 eV/Å above the lowest form found", "defect": "As in place of Si", "series": ["Substitutes for Si, and its vacancy, at the perfect screw dislocation (glide set) in 3C-SiC, by defect", "As in place of Si at the dislocations of 3C-SiC, by dislocation"], "definition": "The defect's energy in the perfect crystal less that at its best place found at the core, each over the same cell without it, so that a positive value means attraction. The defect is defined by the atoms added and removed, and may take any shape. The main value has the Fermi level at the middle of each method's own gap, and on each side the charge that HSE06 makes stable there, among those found. The cores' own bands keep their filling.", "cell": "A periodic cell of 576 atoms, 12.3 Å long along the line, has two straight dislocations of opposite sign. Each lies 15 Å from the nearest other, and the cell was strained to cancel its mean stress, except along the line. They were begun undissociated, and the cell is too small for widely split partials. One dislocation takes the defect.", "method": "Plane-wave PAW DFT in our DFT code, at 0 K, with no vibrations or spin–orbit coupling. Every run has a cutoff of 330 eV (the middle of its fade, and below the program's default for many elements) and Gaussian smearing of 0.01 eV. r²SCAN relaxed the structures, at its own lattice. The values in HSE06 and a dielectric-dependent r²SCAN hybrid (15.3% exact exchange, which is 1/ε∞ in r²SCAN) are single points on those. Each supercell's energy follows our DFT code's search for lower electronic states, magnetic ones included. The reference is a perfect supercell of 576 atoms with the same length along the line. Forces are under 0.02 eV/Å, at the k-point (¼, ¼, ¼). Charged cells have Kumagai and Oba's correction, with r²SCAN's static permittivity (a mean of 9.8), and the two cells are aligned by the potential at the atoms farthest from the cores. A charge counts only where our own test finds its carriers bound to the defect, and not spread through the cell or along a core. A carrier that only a hybrid's own relaxation would trap is missed.", "search": "At the core the learned potential PET-MAD made 62 relaxations, from unlike sites and from random leaps. At each charge of the main search another learned potential relaxed 40 starts. DFT relaxed 19 structures: the lowest of those and some sites picked for their strain or bonding, and at other charges its own lowest and some with a bond opened. The perfect crystal was searched likewise, with 3 in DFT.", "known_errors": "This kind of calculation missed its small check against measurements. In Si, r²SCAN binds neutral O 44% and neutral B 90% more strongly than measured, and neutral Au 53% more weakly, though measurements average over sites. A weaker check of sites, mostly against images of nitride alloys, passed with 9 of 10: in eight cases in GaN, AlN and diamond (four from one experiment) r²SCAN puts the solute on the observed side of the core, as its size alone would, and in GaN it picks the dislocation that gathers more Al, but not the one that gathers more Mg. Binding energies in other hosts, and the charge levels, are unchecked. In 15 repeats, a cell with 1.8 times the atoms changed r²SCAN's binding by 0.025 eV (3%) on average, and by up to 0.08 eV (20%) for a charged dopant in GaAs. In 5, a longer line changed it by 0.016 eV (1%) on average. In 29 random cases, two searches from different seeds, one twice as wide and neither with exchanges of atoms, gave main values within 0.05 eV in 25. For a vacancy and an interstitial in SiC they differed by 0.6 and 0.7 eV (19 and 66%). In 6 cases the energy at some charge differed by over 0.1 eV, so the other charges and the levels are less sure. On 67 bindings in 14 semiconductors, r²SCAN in VASP differed by 0.024 eV (2%) on average, and at most by 0.18 eV (43%), for Cu in InP. That leaves out five in which VASP ended in another spin state, and those in which it gave no value. In 58 tests of r²SCAN, PBEsol and RPBE on small cells, these settings gave forces within 0.5% of those at 600 eV with the default cores.", "charge": {"at_the_core": 1, "in_the_perfect_crystal": 1}, "binding_energy_eV": {"r²SCAN": 0.86, "HSE06": 0.81, "dielectric-dependent r²SCAN hybrid": 0.86}, "agreement": "All find attraction. They span 0.05 eV, or 6% of their mean size.", "by_charge": {"+1": {"r²SCAN at the core": "3 C at 1.91–1.95 Å, 0.0 μB", "r²SCAN in the perfect crystal": "4 C at 1.93 Å, 0.0 μB", "binding_eV": {"r²SCAN": 0.86, "HSE06": 0.81}}, "0": {"r²SCAN at the core": "3 C at 1.81–1.97 Å, 1.0 μB, but not stable while the clean core is neutral, so the core itself may hold these carriers", "r²SCAN in the perfect crystal": "leaves electrons in a band"}, "−1": {"r²SCAN at the core": "3 C + 1 Si at 1.78–2.44 Å, 0.0 μB, but not stable while the clean core is neutral, so the core itself may hold these carriers", "r²SCAN in the perfect crystal": "leaves electrons in a band"}, "−3": {"r²SCAN at the core": "leaves electrons in a band", "r²SCAN in the perfect crystal": "not calculated"}}, "charge_levels": {"about": "Transitions between the charges that count, in eV above the perfect crystal's valence edge, so with no shallow, hydrogen-like ones. HSE06 has only the charges that r²SCAN makes stable, or nearly so, in or near its gap, at the core or in the crystal. The core's are given only within the window in which the clean core stays neutral, as judged by the clean array's bands and by opening a bond to trap two carriers.", "r²SCAN": {"crystal's_gap": 1.72, "in_the_perfect_crystal": "none found", "window": [0.28, 1.72], "at_the_core": "none found", "binding_eV_with_the_Fermi_level_at_the_window's_ends": [0.86, 0.86]}, "HSE06": {"crystal's_gap": 2.23, "in_the_perfect_crystal": "none found", "window": [0.49, 2.23], "at_the_core": "none found", "binding_eV_with_the_Fermi_level_at_the_window's_ends": [0.81, 0.81]}}, "by_place": {"about": "r²SCAN's binding at each unlike place that it relaxed, with the charge +1 there and in the perfect crystal.", "columns": ["x from the core's middle (Å)", "y", "the clean site's volume (% over the crystal's)", "nearest atoms", "binding (eV)"], "rows": [[-0.8, 0.6, 18.1, "3 C at 1.91–1.95 Å", 0.86], [-0.8, 0.5, 17.9, "3 C at 1.91–1.96 Å", 0.86], [2.1, 0.4, 9.0, "4 C at 1.94–2.09 Å", 0.22], [0.4, -2.2, 0.7, "4 C at 1.89–1.99 Å", 0.15], [7.5, -7.1, 0.3, "4 C at 1.93 Å", 0.04, "between the dislocations"], [-3.4, 0.5, -2.3, "4 C at 1.90–1.98 Å", -0.03]]}, "structures_in_r²SCAN": {"about": "Of the main states. Atoms are given in Å from the guest, with z along the line, and at the core y normal to {111}. The crystal's nearest neighbours are 1.89 Å apart. A Löwdin charge depends on its basis, and suits only a comparison of the two places.", "clean_core": {"period_ang": 6.16, "in_6.16_ang_of_line": {"rings_of_3_4_5_or_7_atoms": {"5": 4, "7": 8}, "atoms_without_their_four_usual_neighbours": {"C bonded to 1 C and 3 Si": 2, "Si bonded to 3 C and 1 Si": 2}}, "shortest_and_longest_bonds_ang": {"Si–C": [1.82, 2.04], "C–C": [1.68, 1.68], "Si–Si": [2.52, 2.52]}, "least_and_greatest_bond_angle_deg": [89, 128]}, "at_the_core": {"ang_from_the_core's_middle": 1.0, "clean_site's_Voronoi_volume_percent_over_the_crystal's": 18.1, "clean_site's_neighbours": {"C": 3, "Si": 1}, "electron's_potential_energy_at_the_clean_site_over_the_far_atoms'_eV": 0.23, "nearest_atoms": "3 C at 1.91–1.95 Å", "ang_off_its_site": 0.06, "host_atoms_that_moved_over_0.3_bonds": 0, "Lowdin_charge_e": 0.78, "moment_added_to_the_cell_muB": 0.0, "charge_correction_eV": 0.09, "atoms": ["As 0.00 0.00 0.00", "C 1.29 -0.92 1.07", "C 0.04 1.92 0.06", "C -1.73 -0.70 0.57", "Si -0.09 0.01 -2.60", "Si -2.68 -0.06 -1.00", "Si 1.17 -2.72 0.16", "Si -0.90 2.51 -1.45", "Si 2.96 -0.16 0.70", "Si 1.87 2.40 -0.34", "Si -0.88 2.46 1.67", "C -1.76 -0.71 -2.47", "C 1.25 -0.90 2.72", "Si -1.60 -2.59 1.03", "C -0.63 -3.22 -0.37", "Si -2.60 -0.05 2.11"]}, "in_the_perfect_crystal": {"nearest_atoms": "4 C at 1.93 Å", "ang_off_its_site": 0.0, "host_atoms_that_moved_over_0.3_bonds": 0, "Lowdin_charge_e": 1.17, "moment_added_to_the_cell_muB": 0.0, "charge_correction_eV": 0.09, "atoms": ["As 0.00 0.00 0.00", "C -1.82 -0.64 0.00", "C 0.91 -0.64 1.57", "C 0.91 -0.64 -1.57", "C 0.00 1.93 0.00", "Si -0.01 0.01 3.11", "Si -0.01 0.01 -3.11", "Si -2.69 0.01 1.56", "Si 2.70 0.01 -1.55", "Si -2.69 0.01 -1.56", "Si -0.90 2.53 -1.56", "Si 0.89 -2.55 1.55", "Si 2.70 0.01 1.55", "Si -0.90 2.53 1.56", "Si 0.89 -2.55 -1.55", "Si -1.79 -2.55 0.00", "Si 1.81 2.53 0.00"]}}, "run_times": ["r²SCAN relaxation of the host alone in the dipole's cell, with a search for lower electronic states, in our DFT code (576 atoms): 334 s on 16 vCPUs (AMD EPYC).", "a search of a defect's sites and shapes, with the learned potential PET-MAD, 2 runs (576 atoms): 193 to 304 s each on 16 vCPUs (AMD EPYC).", "r²SCAN relaxation of the defect in the dipole's cell, with a search for lower electronic states, in our DFT code, 19 runs (576 atoms): 19 to 136 s each on one H100.", "relaxations with a learned potential, and not DFT, 7 runs (576 atoms): 3 to 10 s each on one shared H100.", "r²SCAN relaxation of the host after the guest has left, in the dipole's cell, with a search for lower electronic states, in our DFT code, 2 runs (576 atoms): 19 to 21 s each on one H100.", "HSE06 single point of the defect in the dipole's cell, with a search for lower electronic states, in our DFT code, 3 runs (576 atoms): 34 to 36 s each on one H100.", "HSE06 single point of the host alone in the dipole's cell, with a search for lower electronic states, in our DFT code (576 atoms): 31 s on one H100.", "r²SCAN relaxation of carriers that the clean core traps, in the dipole's cell, with a search for lower electronic states, in our DFT code, 4 runs (576 atoms): 308 to 1,838 s each on 16 vCPUs (AMD EPYC).", "HSE06 single point of carriers that the clean core traps, in the dipole's cell, with a search for lower electronic states, in our DFT code (576 atoms): 28 s on one H200.", "HSE06 single point of carriers that the clean core traps, in the dipole's cell, with a search for lower electronic states, in our DFT code (576 atoms): 31 s on one H100.", "dielectric-dependent r²SCAN hybrid single point of the defect in the dipole's cell, with a search for lower electronic states, in our DFT code (576 atoms): 43 s on one H100.", "dielectric-dependent r²SCAN hybrid single point of the host alone in the dipole's cell, with a search for lower electronic states, in our DFT code (576 atoms): 40 s on one H200.", "r²SCAN relaxation of the host alone in the perfect supercell, with a search for lower electronic states, in our DFT code (576 atoms): 245 s on 16 vCPUs (AMD EPYC).", "r²SCAN relaxation of the defect in the perfect supercell, with a search for lower electronic states, in our DFT code, 3 runs (576 atoms): 19 to 37 s each on one H100.", "HSE06 single point of the defect in the perfect supercell, with a search for lower electronic states, in our DFT code (576 atoms): 34 s on one H100.", "HSE06 single point of the host alone in the perfect supercell, with a search for lower electronic states, in our DFT code (576 atoms): 29 s on one H200.", "dielectric-dependent r²SCAN hybrid single point of the defect in the perfect supercell, with a search for lower electronic states, in our DFT code (576 atoms): 42 s on one H100.", "dielectric-dependent r²SCAN hybrid single point of the host alone in the perfect supercell, with a search for lower electronic states, in our DFT code (576 atoms): 36 s on one H200."]}